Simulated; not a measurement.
{"material": "TaCo₃ on 4H-SiC(0001)", "family": "contacts to silicon carbide", "design": {"semiconductor": "4H-SiC", "face": "(0001)", "contact": "TaCo3"}, "name": "TaCo₃ on 4H-SiC(0001)", "semiconductor": "4H-SiC", "semiconductor_face": "(0001)", "contact": "TaCo3", "contact_structure": "relaxed from COD 1538487", "contact_space_group": "R-3m", "spin": "collinear, started from parallel moments", "terminating_element": null, "segregated_element": null, "method": "Periodic cells of alternating semiconductor and contact, each with two interfaces and its own orientation of the contact, which takes the strain. The learned potential PET-MAD chose each cell's endings and arrangement. Our DFT code then relaxed all but the semiconductor's middle in r²SCAN (PAW, 480 eV). A barrier joins r²SCAN's Fermi level to the bulk's HSE06 band edges through the electrostatic potential in that middle, with spin–orbit coupling in the valence edge. It is the named face's, and the interface energy is the mean of that face's and the opposite one's. The interface energy is against the bulk semiconductor and the strained contact, whose strain energy is r²SCAN's, at the chemical potentials given, which are in the middle of any range that is left free, and against the pure element for any added atoms. What any stress in that crystal adds to their difference is taken out. The comparison with measurements doesn't test that strain energy. The interface energy with no reservoir has each cell at the potentials that favour it least, of those that the two crystals allow. A relaxation has settled once its forces are under 0.12 eV/Å and the next step promises under 0.03 eV, or once they are under 0.35 eV/Å and two steps have gained under 0.03 eV.", "check_against_measurements": {"summary": "This method failed its comparison with measurements on such contacts. Against 8 published barriers of cleanly laid or reacted contacts on bare 6H-SiC, it was 0.39 eV off (root mean square), and 0.18 eV too high on average. Seven more, on oxygen-covered 3C-SiC, were 0.71 eV too low. Over all 15, the difference between two contacts was 0.51 eV off, which is worse than the 0.41 eV of predicting none, and had the right sign in only 12 of 23 pairs that differ by 0.2 eV or more. Most compounds, and interface energies, are unchecked. The calculated gaps are 0.11 to 0.14 eV under the measured ones in Hara's thesis (Kyoto University). So these values are this method's, and aren't known to be a real contact's.", "properties": {}}, "notes": ["with one cell, the barrier is that of the arrangement found, and another search could give a different one", "on this polar face the barrier is rough, as the potential's slope in the semiconductor's middle is followed in a straight line to the face", "every interface is clean and at 0 K; the search lets the outer 3 to 4 Å of each crystal mix, which for a reactive metal can take up most or all of the contact, as that may be only 11 Å thick", "the search is short and can miss the lowest arrangement, and the barriers have no image lowering or band bending", "the k-mesh is shifted to leave out the zone's centre, so states at a band's very edge aren't sampled; a negative barrier means that the Fermi level lies in the band, and its size is rough", "VASP supplied the band edges' small steps from the k-mesh to the true extrema, and the spin–orbit shift", "the search could add or remove outer atoms, so the element that meets the contact needn't be the one that usually ends this face"], "electron_barrier_eV": 1.71, "hole_barrier_eV": 1.43, "hse06_band_gap_eV": 3.14, "interface_energy_J_per_m2": 1.28, "interface_energy_with_no_reservoir_J_per_m2": 1.52, "values_are": "means over the cells", "cells_without_a_result": 0, "barrier_standard_error_eV": 0.27, "barrier_standard_error_is": "from the 0.27 eV by which such a contact's cells usually scatter", "chemical_potentials_against_the_elements_eV": {"Si": -0.36, "C": -0.36, "Ta": -0.21, "Co": -0.07}, "cells": [{"contact_face": "(0001)", "contact_strains_percent": [3.9, 3.9], "area_angstrom2": 24.6, "formula": "C27Co27Si29Ta9", "electron_barrier_eV": 1.71, "hole_barrier_eV": 1.43, "interface_energy_J_per_m2": 1.28, "rough_electron_barrier_at_the_opposite_face_eV": 2.23, "k_mesh": [6, 6, 1], "largest_force_eV_per_angstrom": 0.091, "relaxation_settled": true, "thickest_mixed_layer_angstrom": 0.0, "contact_atoms": 36, "contact_atoms_over_3.6_angstrom_from_the_semiconductors": 28, "structure_from_the_learned_potential": {"lattice_angstrom": [[0.0, 5.327, 0.0], [-4.614, -2.664, 0.0], [-1.534, -2.664, 42.314]], "species": ["Ta", "Co", "Co", "Co", "Co", "Co", "Co", "Ta", "Si", "Si", "C", "C", "C", "Si", "Si", "Si", "C", "C", "C", "Si", "Si", "Si", "C", "C", "C", "Si", "Si", "Si", "C", "C", "C", "Si", "Si", "Si", "C", "C", "C", "Si", "Si", "Si", "C", "C", "C", "Si", "Si", "Si", "C", "C", "C", "Si", "Si", "Si", "C", "C", "C", "Si", "Si", "Si", "C", "C", "C", "Si", "Si", "Si", "Ta", "Co", "Co", "Co", "Ta", "Co", "Co", "Co", "Ta", "Co", "Co", "Co", "Co", "Co", "Co", "Ta", "Ta", "Co", "Co", "Co", "Ta", "Co", "Co", "Co", "Co", "Co", "Co", "Ta"], "cartesian_positions_angstrom": [[-4.619, -2.666, -15.804], [-2.332, 1.292, -15.619], [-2.329, -1.301, -15.619], [-4.58, -0.007, -15.617], [-3.829, -1.314, -13.682], [-1.569, -0.004, -13.682], [-3.836, 1.299, -13.681], [-1.541, 2.654, -13.379], [-4.615, 2.66, -12.163], [-3.078, -0.005, -12.111], [-1.539, 2.661, -10.519], [-4.615, 2.661, -10.332], [-3.078, -0.003, -10.302], [-0.058, 1.8, -9.778], [-3.026, 1.808, -9.779], [-1.534, 4.376, -9.778], [-1.537, 4.427, -7.876], [-0.01, 1.778, -7.876], [-3.068, 1.78, -7.876], [-4.61, 0.887, -7.248], [-3.078, 3.552, -7.248], [-1.538, 0.882, -7.248], [-1.539, 0.886, -5.35], [-3.078, -1.775, -5.35], [-4.613, 0.888, -5.35], [-4.615, -0.888, -4.727], [-1.539, 4.439, -4.727], [-3.076, 1.776, -4.727], [-4.614, -0.888, -2.836], [-1.538, 4.44, -2.836], [-3.076, 1.776, -2.836], [-3.076, 0.0, -2.205], [0.0, 0.0, -2.205], [-1.538, 2.664, -2.205], [-3.076, 0.0, -0.312], [0.0, 0.0, -0.312], [-1.538, 2.664, -0.312], [-4.614, -0.888, 0.312], [-1.538, 4.44, 0.312], [-3.076, 1.776, 0.312], [-4.614, -0.888, 2.199], [-1.538, 4.44, 2.199], [-3.076, 1.776, 2.199], [-1.538, 0.888, 2.83], [-3.076, -1.776, 2.83], [-4.614, 0.888, 2.83], [-1.541, 0.891, 4.724], [-3.073, -1.772, 4.724], [-4.614, 0.886, 4.724], [-4.615, -0.894, 5.352], [-1.531, 4.445, 5.352], [-3.082, 1.782, 5.352], [-1.524, 4.446, 7.239], [-4.614, -0.9, 7.239], [-3.086, 1.785, 7.238], [-3.074, 0.002, 7.845], [-1.537, 2.665, 7.856], [-4.612, 2.665, 7.922], [-3.076, 0.002, 9.692], [-1.539, 2.665, 9.716], [-4.616, 2.665, 9.909], [-4.6, -0.809, 10.43], [-3.016, 1.727, 10.431], [-1.613, -0.914, 10.431], [-0.002, 5.323, 12.607], [-2.246, 3.97, 12.59], [-0.054, 2.613, 12.592], [-2.319, 1.396, 12.592], [-3.081, -0.003, 14.519], [-0.817, 3.904, 14.581], [-0.828, 1.41, 14.582], [-2.982, 2.664, 14.582], [-0.004, 5.322, 16.596], [-0.013, 2.66, 16.595], [-2.302, 1.333, 16.595], [-2.309, 3.98, 16.595], [-1.653, -0.008, 18.59], [-3.792, -1.24, 18.59], [-3.792, 1.231, 18.59], [-1.539, 2.659, 18.679], [-0.004, 5.324, 20.546], [-2.364, -1.242, 20.636], [-4.507, -0.006, 20.637], [-2.365, 1.232, 20.637], [-1.54, 2.659, 22.638], [-1.538, -0.008, 22.632], [-3.847, -1.339, 22.632], [-3.848, 1.328, 22.633], [-3.203, 2.656, 24.638], [-0.706, 4.099, 24.639], [-0.708, 1.218, 24.639], [-3.076, -0.005, 24.698]]}, "structure_relaxed_in_r2scan": {"lattice_angstrom": [[0.0, 5.327, 0.0], [-4.614, -2.664, 0.0], [-1.522, -2.663, 42.403]], "species": ["Ta", "Co", "Co", "Co", "Co", "Co", "Co", "Ta", "Si", "Si", "C", "C", "C", "Si", "Si", "Si", "C", "C", "C", "Si", "Si", "Si", "C", "C", "C", "Si", "Si", "Si", "C", "C", "C", "Si", "Si", "Si", "C", "C", "C", "Si", "Si", "Si", "C", "C", "C", "Si", "Si", "Si", "C", "C", "C", "Si", "Si", "Si", "C", "C", "C", "Si", "Si", "Si", "C", "C", "C", "Si", "Si", "Si", "Ta", "Co", "Co", "Co", "Ta", "Co", "Co", "Co", "Ta", "Co", "Co", "Co", "Co", "Co", "Co", "Ta", "Ta", "Co", "Co", "Co", "Ta", "Co", "Co", "Co", "Co", "Co", "Co", "Ta"], "cartesian_positions_angstrom": [[-4.619, -2.672, -15.793], [-2.33, 1.292, -15.62], [-2.329, -1.312, -15.616], [-4.585, -0.009, -15.616], [-3.83, -1.304, -13.68], [-1.575, -0.007, -13.68], [-3.83, 1.297, -13.681], [-1.538, 2.663, -13.345], [-4.614, 2.663, -12.151], [-3.076, -0.0, -12.092], [-1.538, 2.664, -10.494], [-4.614, 2.663, -10.33], [-3.076, -0.0, -10.296], [-0.05, 1.798, -9.77], [-3.032, 1.807, -9.77], [-1.533, 4.385, -9.77], [-1.536, 4.431, -7.873], [-0.008, 1.778, -7.873], [-3.07, 1.782, -7.873], [-4.612, 0.888, -7.245], [-3.078, 3.553, -7.245], [-1.539, 0.886, -7.245], [-1.538, 0.886, -5.348], [-3.077, -1.775, -5.348], [-4.612, 0.888, -5.348], [-4.614, -0.888, -4.727], [-1.538, 4.439, -4.727], [-3.076, 1.776, -4.727], [-4.614, -0.888, -2.836], [-1.538, 4.44, -2.836], [-3.076, 1.776, -2.836], [-3.076, 0.0, -2.205], [0.0, 0.0, -2.205], [-1.538, 2.664, -2.205], [-3.076, 0.0, -0.312], [0.0, 0.0, -0.312], [-1.538, 2.664, -0.312], [-4.614, -0.888, 0.312], [-1.538, 4.44, 0.312], [-3.076, 1.776, 0.312], [-4.614, -0.888, 2.199], [-1.538, 4.44, 2.199], [-3.076, 1.776, 2.199], [-1.538, 0.888, 2.83], [-3.076, -1.776, 2.83], [-4.614, 0.888, 2.83], [-1.544, 0.891, 4.725], [-3.077, -1.774, 4.726], [-4.618, 0.886, 4.726], [-4.618, -0.894, 5.347], [-1.536, 4.445, 5.347], [-3.086, 1.78, 5.347], [-1.538, 4.449, 7.238], [-4.623, -0.897, 7.238], [-3.095, 1.784, 7.237], [-3.087, 0.003, 7.847], [-1.548, 2.668, 7.842], [-4.623, 2.666, 7.907], [-3.094, 0.005, 9.709], [-1.553, 2.669, 9.704], [-4.63, 2.667, 9.89], [-4.629, -0.816, 10.419], [-3.03, 1.744, 10.42], [-1.62, -0.914, 10.424], [-0.011, 5.32, 12.59], [-2.224, 3.956, 12.601], [-0.123, 2.602, 12.627], [-2.292, 1.44, 12.606], [-3.017, -0.031, 14.563], [-0.768, 3.916, 14.596], [-0.761, 1.37, 14.598], [-2.98, 2.644, 14.581], [0.02, 5.311, 16.632], [0.03, 2.654, 16.616], [-2.286, 1.315, 16.616], [-2.289, 3.978, 16.621], [-1.612, -0.011, 18.626], [-3.783, -1.267, 18.626], [-3.781, 1.245, 18.628], [-1.518, 2.653, 18.735], [0.013, 5.317, 20.59], [-2.339, -1.262, 20.682], [-4.506, -0.011, 20.682], [-2.339, 1.243, 20.684], [-1.524, 2.657, 22.698], [-1.524, -0.008, 22.694], [-3.833, -1.341, 22.694], [-3.832, 1.324, 22.693], [-3.167, 2.657, 24.712], [-0.704, 4.08, 24.711], [-0.707, 1.236, 24.712], [-3.064, -0.006, 24.797]]}}], "notes_on_the_results": {"notes": ["the search could add or remove atoms at the chemical potentials given, as if from a reservoir, and the interface energy includes what that gained; had the two crystals been their only source, with pure elements left over, the same cells would give 1.52 J/m², or less if those elements reacted in turn", "the learned potential has no spin; in r²SCAN the moments were started parallel, and some may have turned over; no other start was tried, though another order may lie lower, and the real crystal may be antiferromagnetic or nonmagnetic"]}, "run_times": ["structure search with the learned potential PET-MAD (92 atoms): 505 s on 16 vCPUs (AMD EPYC).", "r²SCAN relaxation in our DFT code (92 atoms): 4,725 s on 16 vCPUs (Intel Xeon).", "r²SCAN single point in our DFT code (92 atoms): 4,945 s on 16 vCPUs (Intel Xeon).", "r²SCAN relaxation of the bulk contact, strained and unstrained, in our DFT code (12 atoms): 312 s on 4 vCPUs (AMD EPYC)."]}